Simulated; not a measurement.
{"formula": "CaLa5", "space_group": "P4/mmm", "property": "magnetic ground state among collinear orders", "method": {"name": "r²SCAN", "program": "dft", "known_error": "On metals with no moment on V to Ni or in an f shell in our tests, it told rightly whether a magnet has a net moment or is an antiferromagnet in 4 of 7, gave moments to 7 of 18 that have no magnetic order, and made weak magnets' moments several times too large. Its competing phases and elements may have used any of our builds. Put on one zero, their energies agreed within 0.13 meV per atom in nine of ten, but about one magnetic run in fifty ended in another state."}, "notes": ["The moments are spins alone, and a site's is that within a sphere whose radius is about 0.4 of its atom's shortest bond.", "A label such as La2 counts that element's sites, in the structure's order.", "r²SCAN can give a metal moments that are too large, or that the real one lacks, and can choose the wrong order."], "caution": "Some of these results are doubtful; see the notes after them.", "structure": {"cell": {"a": 3.781, "c": 16.536}, "sites": [["Ca", "1a", 0, 0, 0], ["La", "1d", 0.5, 0.5, 0.5], ["La", "2g", 0, 0, 0.3391], ["La", "2h", 0.5, 0.5, 0.1833]], "relaxed_in": "r²SCAN", "starting_structure": "a calculated one from the Alexandria database"}, "values": {"magnetic_order": "antiferromagnetic", "kind_of_order_is_decided_in_this_method": true, "net_moment_μB_per_formula_unit": 0.0, "site_moments_μB": {"La2": [0.08, -0.08], "La3": [0.47, -0.47]}}, "ground_state": {"method": "r²SCAN", "program": "dft", "energy_above_hull_meV_per_atom": 0}, "notes_on_the_results": {"notes": ["By their coarse meshes of k-points, the list's energies can be several meV off.", "Spins are parallel out to 5.35 Å, and opposed in all of the La3–La3 pairs at 6.06 Å and in all at 7.14 Å. The spins form alternating (001) layers, 6.1 to 10.5 Å apart.", "This is the lowest state found from ten collinear starts. The list's distances and energies, per magnetic atom, are from rougher runs with fewer k-points, on the structure relaxed from parallel spins. With the two compared states relaxed and with the full k-points, this state lies 82 meV per magnetic atom below the state without moments. The atoms that count as magnetic here are 2/5 of the La."]}}